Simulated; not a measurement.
{"material": "amorphous Hf₀.₆Ti₀.₄O₂ on GaN", "family": "amorphous insulators on GaN and silicon carbide", "design": {"channel": "GaN", "host": "Hf", "guest": "Ti", "share": 0.4, "nitrogen": 0}, "what": "one periodic stack of amorphous Hf₀.₆Ti₀.₄O₂ and GaN(0001), with two interfaces", "formula": "Ga120Hf21Ti14H18N120O79", "method": "Quenched from the melt with the learned potential PET-MAD, and partly relaxed in r²SCAN with the channel's inner planes held. The barriers use this stack's line-up, HSE06 edges for the channel, and dielectric-dependent PBE0 edges for the vibrating glass. The channel is two mirrored halves, whose backs are capped with hydrogen and face each other across a gap.", "check_against_measurements": {"summary": "Barriers for holes were compared with 18 photoemission values from three groups, mostly of simple oxides on GaN. A change of insulator within one group's values was 0.63 eV off, against 1.03 eV for predicting no change, but among the metal oxides alone it was hardly better than predicting no change. Barriers for electrons failed the same check (1.6 eV off, no better than no change), and oxynitrides, the interface's own dipole and the other properties are unchecked.", "properties": {"barrier for holes": {"bar": "missed, with an error in a change of 0.63 eV, where 0.5 was allowed and predicting no change gives 1.03", "least_change_taken_as_resolved": "0.65 eV"}}, "failed": {"barrier for electrons": "an error in a change of 1.63 eV, against a bar of 0.50 and 1.60 for predicting no change"}}, "known_limit": "Against 12 measured cases on GaN and SiC, ten of this method's conduction edges were within about 0.8 eV, as often high as low. MgO's was about 3 eV too low, and that of an oxide of Al and Ti 1.5 eV too high. So a change in the barrier for electrons between insulators was no better than predicting none.", "caveats": ["By our own rule, a cell is partly crystallised if its cations' strongest Bragg peak is over half a perfect crystal's. Glassy ones have 0.15 to 0.4 of it, and some lie between.", "The hybrid's gaps of these glasses can miss those of real films by about 2 eV either way. Silica's is 9.9 eV against a measured 8.9 (Afanas'ev and Stesmans, 2000), and MgO's barriers on GaN are 2.3 eV for holes and 0.1 for electrons, against a measured 1.2 and 2.8 (Supardan and colleagues, 2019)."], "against_photoemission": "This very pair wasn't compared. In the check's HfO₂ on GaN, the barrier for holes is 0.31 eV above the median of 2 series of measurements (whose values span 1.3 eV). This design may miss by another amount.", "quench_ps": 13.8, "partly_crystallised": false, "strongest_bragg_peak_of_the_cations": 0.378, "barriers_ev": {"electrons": 1.827, "holes": 0.352}, "r2scan_gap_at_one_k_point_ev": 2.396, "largest_force_left_ev_angstrom": 0.1, "structure_from_learned_potential": {"lattice_angstrom": [[9.567, 5.524, 0.0], [-9.567, 5.524, 0.0], [0.0, 0.0, 46.571]], "sites_fractional": [["Ga", 0.9954, 0.4966, 0.6011], ["Ga", 0.1681, 0.8359, 0.5994], ["Ga", 0.0005, 0.9989, 0.6014], ["Ga", 0.1616, 0.3342, 0.6022], ["Ga", 0.3273, 0.6626, 0.6029], ["Ga", 0.3324, 0.1721, 0.6018], ["Ga", 0.5001, 0.5047, 0.6007], ["Ga", 0.6685, 0.8359, 0.6046], ["Ga", 0.4957, 0.9978, 0.6026], ["Ga", 0.6598, 0.332, 0.6028], ["Ga", 0.8334, 0.6669, 0.6019], ["Ga", 0.8252, 0.1647, 0.6027], ["N", 0.163, 0.6646, 0.5881], ["N", 0.3343, 0.0056, 0.5881], ["N", 0.1635, 0.1684, 0.5882], ["N", 0.3297, 0.499, 0.5888], ["N", 0.4983, 0.8304, 0.59], ["N", 0.4983, 0.3374, 0.5877], ["N", 0.6687, 0.6715, 0.5886], ["N", 0.8328, 0.0011, 0.5896], ["N", 0.6607, 0.1655, 0.5886], ["N", 0.8277, 0.4981, 0.5889], ["N", 0.9986, 0.8323, 0.5877], ["N", 0.9941, 0.3284, 0.588], ["Ga", 0.1664, 0.6658, 0.5463], ["Ga", 0.3343, 0.0016, 0.5464], ["Ga", 0.1664, 0.1672, 0.5466], ["Ga", 0.3326, 0.4997, 0.5467], ["Ga", 0.5002, 0.8328, 0.5474], ["Ga", 0.5001, 0.3338, 0.5463], ["Ga", 0.6673, 0.668, 0.5468], ["Ga", 0.833, 0.0001, 0.5472], ["Ga", 0.666, 0.1667, 0.5468], ["Ga", 0.8322, 0.4995, 0.5468], ["Ga", 0.9994, 0.8331, 0.5461], ["Ga", 0.9992, 0.332, 0.5465], ["N", 0.0, 0.5, 0.533], ["N", 0.1667, 0.8333, 0.533], ["N", 0.0, 0.0, 0.533], ["N", 0.1667, 0.3333, 0.533], ["N", 0.3333, 0.6667, 0.533], ["N", 0.3333, 0.1667, 0.533], ["N", 0.5, 0.5, 0.533], ["N", 0.6667, 0.8333, 0.533], ["N", 0.5, 0.0, 0.533], ["N", 0.6667, 0.3333, 0.533], ["N", 0.8333, 0.6667, 0.533], ["N", 0.8333, 0.1667, 0.533], ["Ga", 0.0, 0.5, 0.4909], ["Ga", 0.1667, 0.8333, 0.4909], ["Ga", 0.0, 0.0, 0.4909], ["Ga", 0.1667, 0.3333, 0.4909], ["Ga", 0.3333, 0.6667, 0.4909], ["Ga", 0.3333, 0.1667, 0.4909], ["Ga", 0.5, 0.5, 0.4909], ["Ga", 0.6667, 0.8333, 0.4909], ["Ga", 0.5, 0.0, 0.4909], ["Ga", 0.6667, 0.3333, 0.4909], ["Ga", 0.8333, 0.6667, 0.4909], ["Ga", 0.8333, 0.1667, 0.4909], ["N", 0.1667, 0.6667, 0.4772], ["N", 0.3333, 1.0, 0.4772], ["N", 0.1667, 0.1667, 0.4772], ["N", 0.3333, 0.5, 0.4772], ["N", 0.5, 0.8333, 0.4772], ["N", 0.5, 0.3333, 0.4772], ["N", 0.6667, 0.6667, 0.4772], ["N", 0.8333, 1.0, 0.4772], ["N", 0.6667, 0.1667, 0.4772], ["N", 0.8333, 0.5, 0.4772], ["N", 0.0, 0.8333, 0.4772], ["N", 1.0, 0.3333, 0.4772], ["Ga", 0.1667, 0.6667, 0.4352], ["Ga", 0.3333, 1.0, 0.4352], ["Ga", 0.1667, 0.1667, 0.4352], ["Ga", 0.3333, 0.5, 0.4352], ["Ga", 0.5, 0.8333, 0.4352], ["Ga", 0.5, 0.3333, 0.4352], ["Ga", 0.6667, 0.6667, 0.4352], ["Ga", 0.8333, 1.0, 0.4352], ["Ga", 0.6667, 0.1667, 0.4352], ["Ga", 0.8333, 0.5, 0.4352], ["Ga", 0.0, 0.8333, 0.4352], ["Ga", 1.0, 0.3333, 0.4352], ["N", 0.0, 0.5, 0.4214], ["N", 0.1667, 0.8333, 0.4214], ["N", 0.0, 0.0, 0.4214], ["N", 0.1667, 0.3333, 0.4214], ["N", 0.3333, 0.6667, 0.4214], ["N", 0.3333, 0.1667, 0.4214], ["N", 0.5, 0.5, 0.4214], ["N", 0.6667, 0.8333, 0.4214], ["N", 0.5, 0.0, 0.4214], ["N", 0.6667, 0.3333, 0.4214], ["N", 0.8333, 0.6667, 0.4214], ["N", 0.8333, 0.1667, 0.4214], ["Ga", 0.0, 0.5, 0.3794], ["Ga", 0.1667, 0.8333, 0.3794], ["Ga", 0.0, 0.0, 0.3794], ["Ga", 0.1667, 0.3333, 0.3794], ["Ga", 0.3333, 0.6667, 0.3794], ["Ga", 0.3333, 0.1667, 0.3794], ["Ga", 0.5, 0.5, 0.3794], ["Ga", 0.6667, 0.8333, 0.3794], ["Ga", 0.5, 0.0, 0.3794], ["Ga", 0.6667, 0.3333, 0.3794], ["Ga", 0.8333, 0.6667, 0.3794], ["Ga", 0.8333, 0.1667, 0.3794], ["N", 0.1667, 0.6667, 0.3657], ["N", 0.3333, 1.0, 0.3657], ["N", 0.1667, 0.1667, 0.3657], ["N", 0.3333, 0.5, 0.3657], ["N", 0.5, 0.8333, 0.3657], ["N", 0.5, 0.3333, 0.3657], ["N", 0.6667, 0.6667, 0.3657], ["N", 0.8333, 1.0, 0.3657], ["N", 0.6667, 0.1667, 0.3657], ["N", 0.8333, 0.5, 0.3657], ["N", 0.0, 0.8333, 0.3657], ["N", 1.0, 0.3333, 0.3657], ["H", 0.3333, 1.0, 0.3438], ["H", 0.1667, 0.1667, 0.3438], ["H", 0.3333, 0.5, 0.3438], ["H", 0.5, 0.8333, 0.3438], ["H", 0.6667, 0.6667, 0.3438], ["H", 0.6667, 0.1667, 0.3438], ["H", 0.8333, 0.5, 0.3438], ["H", 0.0, 0.8333, 0.3438], ["H", 1.0, 0.3333, 0.3438], ["Ga", 0.002, 0.5024, 0.0012], ["Ga", 0.1681, 0.8334, 0.0025], ["Ga", 0.9966, 0.9975, 0.0003], ["Ga", 0.166, 0.3288, 0.9977], ["Ga", 0.3334, 0.667, 0.9996], ["Ga", 0.3266, 0.1603, 0.0016], ["Ga", 0.5013, 0.5002, 0.0063], ["Ga", 0.6678, 0.8357, 0.9986], ["Ga", 0.5009, 0.0019, 0.0014], ["Ga", 0.6739, 0.3369, 0.0005], ["Ga", 0.835, 0.6649, 0.9973], ["Ga", 0.8364, 0.1641, 0.9999], ["N", 0.1692, 0.6668, 0.0152], ["N", 0.3348, 1.0, 0.0155], ["N", 0.1631, 0.1651, 0.0146], ["N", 0.3319, 0.4974, 0.0128], ["N", 0.5, 0.833, 0.0131], ["N", 0.4999, 0.3304, 0.0124], ["N", 0.6687, 0.6675, 0.013], ["N", 0.8328, 0.9982, 0.0146], ["N", 0.67, 0.1681, 0.014], ["N", 0.8351, 0.5023, 0.0147], ["N", 0.9983, 0.8315, 0.0131], ["N", 0.0032, 0.3338, 0.0126], ["Ga", 0.167, 0.6666, 0.0563], ["Ga", 0.3337, 0.9997, 0.0567], ["Ga", 0.1654, 0.1665, 0.0559], ["Ga", 0.3311, 0.4994, 0.0559], ["Ga", 0.5002, 0.8332, 0.0553], ["Ga", 0.5003, 0.3315, 0.0562], ["Ga", 0.6693, 0.669, 0.0558], ["Ga", 0.8334, 0.0, 0.0559], ["Ga", 0.6677, 0.1669, 0.0558], ["Ga", 0.834, 0.501, 0.0559], ["Ga", 0.9993, 0.833, 0.0554], ["Ga", 0.0004, 0.3332, 0.0551], ["N", 0.0, 0.5, 0.0695], ["N", 0.1667, 0.8333, 0.0695], ["N", 0.0, 0.0, 0.0695], ["N", 0.1667, 0.3333, 0.0695], ["N", 0.3333, 0.6667, 0.0695], ["N", 0.3333, 0.1667, 0.0695], ["N", 0.5, 0.5, 0.0695], ["N", 0.6667, 0.8333, 0.0695], ["N", 0.5, 0.0, 0.0695], ["N", 0.6667, 0.3333, 0.0695], ["N", 0.8333, 0.6667, 0.0695], ["N", 0.8333, 0.1667, 0.0695], ["Ga", 0.0, 0.5, 0.1115], ["Ga", 0.1667, 0.8333, 0.1115], ["Ga", 0.0, 0.0, 0.1115], ["Ga", 0.1667, 0.3333, 0.1115], ["Ga", 0.3333, 0.6667, 0.1115], ["Ga", 0.3333, 0.1667, 0.1115], ["Ga", 0.5, 0.5, 0.1115], ["Ga", 0.6667, 0.8333, 0.1115], ["Ga", 0.5, 0.0, 0.1115], ["Ga", 0.6667, 0.3333, 0.1115], ["Ga", 0.8333, 0.6667, 0.1115], ["Ga", 0.8333, 0.1667, 0.1115], ["N", 0.1667, 0.6667, 0.1253], ["N", 0.3333, 1.0, 0.1253], ["N", 0.1667, 0.1667, 0.1253], ["N", 0.3333, 0.5, 0.1253], ["N", 0.5, 0.8333, 0.1253], ["N", 0.5, 0.3333, 0.1253], ["N", 0.6667, 0.6667, 0.1253], ["N", 0.8333, 1.0, 0.1253], ["N", 0.6667, 0.1667, 0.1253], ["N", 0.8333, 0.5, 0.1253], ["N", 0.0, 0.8333, 0.1253], ["N", 1.0, 0.3333, 0.1253], ["Ga", 0.1667, 0.6667, 0.1673], ["Ga", 0.3333, 1.0, 0.1673], ["Ga", 0.1667, 0.1667, 0.1673], ["Ga", 0.3333, 0.5, 0.1673], ["Ga", 0.5, 0.8333, 0.1673], ["Ga", 0.5, 0.3333, 0.1673], ["Ga", 0.6667, 0.6667, 0.1673], ["Ga", 0.8333, 1.0, 0.1673], ["Ga", 0.6667, 0.1667, 0.1673], ["Ga", 0.8333, 0.5, 0.1673], ["Ga", 0.0, 0.8333, 0.1673], ["Ga", 1.0, 0.3333, 0.1673], ["N", 0.0, 0.5, 0.181], ["N", 0.1667, 0.8333, 0.181], ["N", 0.0, 0.0, 0.181], ["N", 0.1667, 0.3333, 0.181], ["N", 0.3333, 0.6667, 0.181], ["N", 0.3333, 0.1667, 0.181], ["N", 0.5, 0.5, 0.181], ["N", 0.6667, 0.8333, 0.181], ["N", 0.5, 0.0, 0.181], ["N", 0.6667, 0.3333, 0.181], ["N", 0.8333, 0.6667, 0.181], ["N", 0.8333, 0.1667, 0.181], ["Ga", 0.0, 0.5, 0.2231], ["Ga", 0.1667, 0.8333, 0.2231], ["Ga", 0.0, 0.0, 0.2231], ["Ga", 0.1667, 0.3333, 0.2231], ["Ga", 0.3333, 0.6667, 0.2231], ["Ga", 0.3333, 0.1667, 0.2231], ["Ga", 0.5, 0.5, 0.2231], ["Ga", 0.6667, 0.8333, 0.2231], ["Ga", 0.5, 0.0, 0.2231], ["Ga", 0.6667, 0.3333, 0.2231], ["Ga", 0.8333, 0.6667, 0.2231], ["Ga", 0.8333, 0.1667, 0.2231], ["N", 0.1667, 0.6667, 0.2368], ["N", 0.3333, 1.0, 0.2368], ["N", 0.1667, 0.1667, 0.2368], ["N", 0.3333, 0.5, 0.2368], ["N", 0.5, 0.8333, 0.2368], ["N", 0.5, 0.3333, 0.2368], ["N", 0.6667, 0.6667, 0.2368], ["N", 0.8333, 1.0, 0.2368], ["N", 0.6667, 0.1667, 0.2368], ["N", 0.8333, 0.5, 0.2368], ["N", 0.0, 0.8333, 0.2368], ["N", 1.0, 0.3333, 0.2368], ["H", 0.3333, 1.0, 0.2587], ["H", 0.1667, 0.1667, 0.2587], ["H", 0.3333, 0.5, 0.2587], ["H", 0.5, 0.8333, 0.2587], ["H", 0.6667, 0.6667, 0.2587], ["H", 0.6667, 0.1667, 0.2587], ["H", 0.8333, 0.5, 0.2587], ["H", 0.0, 0.8333, 0.2587], ["H", 1.0, 0.3333, 0.2587], ["Hf", 0.903, 0.132, 0.7529], ["O", 0.8461, 0.6849, 0.6424], ["O", 0.2593, 0.182, 0.8595], ["O", 0.3279, 0.2142, 0.6401], ["O", 0.7567, 0.7953, 0.9045], ["Hf", 0.1538, 0.1729, 0.6654], ["Hf", 0.856, 0.5159, 0.9337], ["O", 0.0155, 0.5349, 0.9624], ["O", 0.5868, 0.2595, 0.8623], ["O", 0.9695, 0.1515, 0.6807], ["O", 0.4372, 0.7755, 0.8063], ["O", 0.0025, 0.5688, 0.8546], ["Ti", 0.4987, 0.4289, 0.7575], ["O", 0.7772, 0.7451, 0.8036], ["O", 0.9767, 0.837, 0.7516], ["O", 0.1203, 0.8853, 0.8738], ["Ti", 0.4938, 0.3567, 0.6648], ["O", 0.5961, 0.6237, 0.7438], ["O", 0.3225, 0.5182, 0.7273], ["O", 0.4778, 0.8219, 0.7472], ["O", 0.9657, 0.9873, 0.8461], ["O", 0.5223, 0.5318, 0.6404], ["O", 0.4789, 0.9795, 0.6423], ["O", 0.3096, 0.6488, 0.9605], ["O", 0.1199, 0.4516, 0.7858], ["Hf", 0.5998, 0.1426, 0.6707], ["O", 0.626, 0.7499, 0.6958], ["O", 0.7978, 0.2283, 0.8578], ["O", 0.2854, 0.8262, 0.9146], ["O", 0.2021, 0.8104, 0.7951], ["O", 0.1638, 0.0245, 0.6911], ["Hf", 0.338, 0.0032, 0.936], ["Ti", 0.8487, 0.9311, 0.8149], ["Hf", 0.7815, 0.9695, 0.6823], ["O", 0.3233, 0.3529, 0.6829], ["Hf", 0.1521, 0.7245, 0.8764], ["O", 0.7932, 0.3809, 0.8159], ["Ti", 0.087, 0.7687, 0.765], ["O", 0.526, 0.074, 0.7932], ["O", 0.0533, 0.6047, 0.9122], ["Hf", 0.658, 0.6253, 0.8804], ["O", 0.4043, 0.9809, 0.6933], ["Hf", 0.937, 0.4349, 0.7807], ["O", 0.1735, 0.2967, 0.9586], ["O", 0.6263, 0.5121, 0.6848], ["Hf", 0.3955, 0.8881, 0.7792], ["O", 0.7936, 0.5569, 0.8961], ["O", 0.7004, 0.0423, 0.9095], ["Hf", 0.4263, 0.2495, 0.8842], ["Hf", 0.8018, 0.7515, 0.7293], ["Hf", 0.3093, 0.8147, 0.6678], ["O", 0.2624, 0.1121, 0.9121], ["Hf", 0.8097, 0.4305, 0.8629], ["O", 0.3202, 0.7322, 0.8607], ["Ti", 0.643, 0.1266, 0.8799], ["O", 0.5476, 0.9982, 0.8536], ["O", 0.0839, 0.4473, 0.6901], ["O", 0.0756, 0.6145, 0.7467], ["O", 0.7161, 0.9768, 0.8203], ["O", 0.6814, 0.8473, 0.9603], ["Hf", 0.2703, 0.5048, 0.6762], ["O", 0.3584, 0.4166, 0.7793], ["Hf", 0.0275, 0.8286, 0.666], ["O", 0.9866, 0.0015, 0.9601], ["Ti", 0.2181, 0.4156, 0.7597], ["O", 0.272, 0.9274, 0.7468], ["Ti", 0.1842, 0.6816, 0.9436], ["O", 0.8649, 0.8202, 0.6876], ["O", 0.8363, 0.5951, 0.72], ["O", 0.4144, 0.2567, 0.7411], ["O", 0.7889, 0.154, 0.6426], ["O", 0.9291, 0.6176, 0.7884], ["Ti", 0.9353, 0.315, 0.6629], ["O", 0.5732, 0.7096, 0.8554], ["O", 0.7072, 0.3488, 0.9611], ["O", 0.6303, 0.4506, 0.7823], ["O", 0.5035, 0.0396, 0.9621], ["O", 0.194, 0.8349, 0.9632], ["O", 0.7832, 0.325, 0.9084], ["O", 0.8343, 0.2099, 0.7852], ["O", 0.9348, 0.0333, 0.7838], ["Ti", 0.4869, 0.8029, 0.8429], ["O", 0.0346, 0.9965, 0.6407], ["Ti", 0.0984, 0.0368, 0.8738], ["O", 0.8085, 0.3294, 0.6852], ["Hf", 0.8089, 0.9535, 0.9296], ["O", 0.8262, 0.148, 0.9605], ["O", 0.4938, 0.2294, 0.6903], ["Ti", 0.7636, 0.5761, 0.8065], ["O", 0.8283, 0.643, 0.9587], ["O", 0.6665, 0.0425, 0.6948], ["O", 0.2999, 0.646, 0.6424], ["O", 0.0171, 0.08, 0.908], ["O", 0.7233, 0.5497, 0.8454], ["Hf", 0.952, 0.5107, 0.7122], ["Hf", 0.6874, 0.1778, 0.9399], ["O", 0.6096, 0.3044, 0.6415], ["Ti", 0.482, 0.6985, 0.7247], ["O", 0.8183, 0.9618, 0.7273], ["Hf", 0.6962, 0.1532, 0.817], ["O", 0.1012, 0.2483, 0.7442], ["O", 0.4956, 0.4443, 0.8935], ["O", 0.1055, 0.7228, 0.6871], ["O", 0.8935, 0.3527, 0.7408], ["O", 0.3711, 0.7035, 0.6926], ["O", 0.282, 0.1177, 0.9635], ["O", 0.6978, 0.84, 0.6443], ["Hf", 0.3284, 0.0782, 0.7182], ["O", 0.9669, 0.4525, 0.6389], ["Ti", 0.6807, 0.6664, 0.6635], ["Ti", 0.1418, 0.1409, 0.9409], ["O", 0.1444, 0.3374, 0.6428], ["O", 0.1805, 0.8433, 0.6387], ["O", 0.5077, 0.1321, 0.9102]]}, "structure_after_r2scan": {"lattice_angstrom": [[9.567, 5.524, 0.0], [-9.567, 5.524, 0.0], [0.0, 0.0, 46.571]], "sites_fractional": [["Ga", 0.9988, 0.4985, 0.6013], ["Ga", 0.1717, 0.8374, 0.6004], ["Ga", 0.0037, 0.9999, 0.6021], ["Ga", 0.1637, 0.3343, 0.6014], ["Ga", 0.3317, 0.6668, 0.6018], ["Ga", 0.3353, 0.1736, 0.6022], ["Ga", 0.502, 0.5064, 0.6016], ["Ga", 0.6721, 0.8378, 0.6047], ["Ga", 0.499, 0.9995, 0.6031], ["Ga", 0.6623, 0.3331, 0.603], ["Ga", 0.8366, 0.6685, 0.6025], ["Ga", 0.8282, 0.1668, 0.6028], ["N", 0.1657, 0.6669, 0.588], ["N", 0.3371, 0.0068, 0.5886], ["N", 0.1663, 0.1687, 0.5882], ["N", 0.3325, 0.5009, 0.5886], ["N", 0.5028, 0.8336, 0.5897], ["N", 0.5009, 0.3396, 0.5881], ["N", 0.6712, 0.6722, 0.589], ["N", 0.8365, 0.0031, 0.5898], ["N", 0.6631, 0.167, 0.5888], ["N", 0.8305, 0.4994, 0.5892], ["N", 0.0021, 0.8336, 0.5882], ["N", 0.9964, 0.3302, 0.5878], ["Ga", 0.1664, 0.6664, 0.5464], ["Ga", 0.3346, 0.0017, 0.5467], ["Ga", 0.1667, 0.1669, 0.5467], ["Ga", 0.3333, 0.4999, 0.5467], ["Ga", 0.5011, 0.8337, 0.5474], ["Ga", 0.5003, 0.3342, 0.5467], ["Ga", 0.6676, 0.668, 0.5471], ["Ga", 0.8337, 0.0004, 0.5474], ["Ga", 0.6661, 0.1668, 0.547], ["Ga", 0.8324, 0.4998, 0.5471], ["Ga", 0.9999, 0.8332, 0.5465], ["Ga", 0.9992, 0.3323, 0.5465], ["N", 0.0, 0.5, 0.533], ["N", 0.1667, 0.8333, 0.533], ["N", 0.0, 0.0, 0.533], ["N", 0.1667, 0.3333, 0.533], ["N", 0.3333, 0.6667, 0.533], ["N", 0.3333, 0.1667, 0.533], ["N", 0.5, 0.5, 0.533], ["N", 0.6667, 0.8333, 0.533], ["N", 0.5, 0.0, 0.533], ["N", 0.6667, 0.3333, 0.533], ["N", 0.8333, 0.6667, 0.533], ["N", 0.8333, 0.1667, 0.533], ["Ga", 0.0, 0.5, 0.4909], ["Ga", 0.1667, 0.8333, 0.4909], ["Ga", 0.0, 0.0, 0.4909], ["Ga", 0.1667, 0.3333, 0.4909], ["Ga", 0.3333, 0.6667, 0.4909], ["Ga", 0.3333, 0.1667, 0.4909], ["Ga", 0.5, 0.5, 0.4909], ["Ga", 0.6667, 0.8333, 0.4909], ["Ga", 0.5, 0.0, 0.4909], ["Ga", 0.6667, 0.3333, 0.4909], ["Ga", 0.8333, 0.6667, 0.4909], ["Ga", 0.8333, 0.1667, 0.4909], ["N", 0.1667, 0.6667, 0.4772], ["N", 0.3333, 1.0, 0.4772], ["N", 0.1667, 0.1667, 0.4772], ["N", 0.3333, 0.5, 0.4772], ["N", 0.5, 0.8333, 0.4772], ["N", 0.5, 0.3333, 0.4772], ["N", 0.6667, 0.6667, 0.4772], ["N", 0.8333, 1.0, 0.4772], ["N", 0.6667, 0.1667, 0.4772], ["N", 0.8333, 0.5, 0.4772], ["N", 0.0, 0.8333, 0.4772], ["N", 1.0, 0.3333, 0.4772], ["Ga", 0.1667, 0.6667, 0.4352], ["Ga", 0.3333, 1.0, 0.4352], ["Ga", 0.1667, 0.1667, 0.4352], ["Ga", 0.3333, 0.5, 0.4352], ["Ga", 0.5, 0.8333, 0.4352], ["Ga", 0.5, 0.3333, 0.4352], ["Ga", 0.6667, 0.6667, 0.4352], ["Ga", 0.8333, 1.0, 0.4352], ["Ga", 0.6667, 0.1667, 0.4352], ["Ga", 0.8333, 0.5, 0.4352], ["Ga", 0.0, 0.8333, 0.4352], ["Ga", 1.0, 0.3333, 0.4352], ["N", 0.0, 0.5, 0.4214], ["N", 0.1667, 0.8333, 0.4214], ["N", 0.0, 0.0, 0.4214], ["N", 0.1667, 0.3333, 0.4214], ["N", 0.3333, 0.6667, 0.4214], ["N", 0.3333, 0.1667, 0.4214], ["N", 0.5, 0.5, 0.4214], ["N", 0.6667, 0.8333, 0.4214], ["N", 0.5, 0.0, 0.4214], ["N", 0.6667, 0.3333, 0.4214], ["N", 0.8333, 0.6667, 0.4214], ["N", 0.8333, 0.1667, 0.4214], ["Ga", 0.0, 0.5, 0.3794], ["Ga", 0.1667, 0.8333, 0.3794], ["Ga", 0.0, 0.0, 0.3794], ["Ga", 0.1667, 0.3333, 0.3794], ["Ga", 0.3333, 0.6667, 0.3794], ["Ga", 0.3333, 0.1667, 0.3794], ["Ga", 0.5, 0.5, 0.3794], ["Ga", 0.6667, 0.8333, 0.3794], ["Ga", 0.5, 0.0, 0.3794], ["Ga", 0.6667, 0.3333, 0.3794], ["Ga", 0.8333, 0.6667, 0.3794], ["Ga", 0.8333, 0.1667, 0.3794], ["N", 0.1667, 0.6667, 0.3657], ["N", 0.3333, 1.0, 0.3657], ["N", 0.1667, 0.1667, 0.3657], ["N", 0.3333, 0.5, 0.3657], ["N", 0.5, 0.8333, 0.3657], ["N", 0.5, 0.3333, 0.3657], ["N", 0.6667, 0.6667, 0.3657], ["N", 0.8333, 1.0, 0.3657], ["N", 0.6667, 0.1667, 0.3657], ["N", 0.8333, 0.5, 0.3657], ["N", 0.0, 0.8333, 0.3657], ["N", 1.0, 0.3333, 0.3657], ["H", 0.3333, 1.0, 0.3438], ["H", 0.1667, 0.1667, 0.3438], ["H", 0.3333, 0.5, 0.3438], ["H", 0.5, 0.8333, 0.3438], ["H", 0.6667, 0.6667, 0.3438], ["H", 0.6667, 0.1667, 0.3438], ["H", 0.8333, 0.5, 0.3438], ["H", 0.0, 0.8333, 0.3438], ["H", 1.0, 0.3333, 0.3438], ["Ga", 0.001, 0.5013, 0.001], ["Ga", 0.167, 0.8318, 0.0022], ["Ga", 0.9957, 0.996, 0.0001], ["Ga", 0.1647, 0.3271, 0.9975], ["Ga", 0.3323, 0.6654, 0.9994], ["Ga", 0.325, 0.1584, 0.0012], ["Ga", 0.5008, 0.4994, 0.0058], ["Ga", 0.6674, 0.8348, 0.9983], ["Ga", 0.4997, 0.001, 0.001], ["Ga", 0.6733, 0.3354, 0.0001], ["Ga", 0.8338, 0.6631, 0.9971], ["Ga", 0.8349, 0.1628, 0.9996], ["N", 0.1684, 0.6657, 0.0151], ["N", 0.3337, 0.9986, 0.0153], ["N", 0.1623, 0.1637, 0.0145], ["N", 0.3311, 0.4958, 0.0128], ["N", 0.4994, 0.8322, 0.0129], ["N", 0.499, 0.3293, 0.0122], ["N", 0.6681, 0.6666, 0.013], ["N", 0.8323, 0.9975, 0.0145], ["N", 0.6689, 0.1668, 0.014], ["N", 0.8342, 0.5008, 0.0146], ["N", 0.9976, 0.8302, 0.0131], ["N", 0.0022, 0.3326, 0.0126], ["Ga", 0.1668, 0.6665, 0.0562], ["Ga", 0.3335, 0.9995, 0.0564], ["Ga", 0.1652, 0.1663, 0.0557], ["Ga", 0.3309, 0.4992, 0.0557], ["Ga", 0.5001, 0.8333, 0.0551], ["Ga", 0.5002, 0.3313, 0.0559], ["Ga", 0.6693, 0.6689, 0.0556], ["Ga", 0.8334, 0.0, 0.0556], ["Ga", 0.6675, 0.1667, 0.0556], ["Ga", 0.8339, 0.5009, 0.0557], ["Ga", 0.9992, 0.8329, 0.0552], ["Ga", 0.0002, 0.333, 0.0549], ["N", 0.0, 0.5, 0.0695], ["N", 0.1667, 0.8333, 0.0695], ["N", 0.0, 0.0, 0.0695], ["N", 0.1667, 0.3333, 0.0695], ["N", 0.3333, 0.6667, 0.0695], ["N", 0.3333, 0.1667, 0.0695], ["N", 0.5, 0.5, 0.0695], ["N", 0.6667, 0.8333, 0.0695], ["N", 0.5, 0.0, 0.0695], ["N", 0.6667, 0.3333, 0.0695], ["N", 0.8333, 0.6667, 0.0695], ["N", 0.8333, 0.1667, 0.0695], ["Ga", 0.0, 0.5, 0.1115], ["Ga", 0.1667, 0.8333, 0.1115], ["Ga", 0.0, 0.0, 0.1115], ["Ga", 0.1667, 0.3333, 0.1115], ["Ga", 0.3333, 0.6667, 0.1115], ["Ga", 0.3333, 0.1667, 0.1115], ["Ga", 0.5, 0.5, 0.1115], ["Ga", 0.6667, 0.8333, 0.1115], ["Ga", 0.5, 0.0, 0.1115], ["Ga", 0.6667, 0.3333, 0.1115], ["Ga", 0.8333, 0.6667, 0.1115], ["Ga", 0.8333, 0.1667, 0.1115], ["N", 0.1667, 0.6667, 0.1253], ["N", 0.3333, 1.0, 0.1253], ["N", 0.1667, 0.1667, 0.1253], ["N", 0.3333, 0.5, 0.1253], ["N", 0.5, 0.8333, 0.1253], ["N", 0.5, 0.3333, 0.1253], ["N", 0.6667, 0.6667, 0.1253], ["N", 0.8333, 1.0, 0.1253], ["N", 0.6667, 0.1667, 0.1253], ["N", 0.8333, 0.5, 0.1253], ["N", 0.0, 0.8333, 0.1253], ["N", 1.0, 0.3333, 0.1253], ["Ga", 0.1667, 0.6667, 0.1673], ["Ga", 0.3333, 1.0, 0.1673], ["Ga", 0.1667, 0.1667, 0.1673], ["Ga", 0.3333, 0.5, 0.1673], ["Ga", 0.5, 0.8333, 0.1673], ["Ga", 0.5, 0.3333, 0.1673], ["Ga", 0.6667, 0.6667, 0.1673], ["Ga", 0.8333, 1.0, 0.1673], ["Ga", 0.6667, 0.1667, 0.1673], ["Ga", 0.8333, 0.5, 0.1673], ["Ga", 0.0, 0.8333, 0.1673], ["Ga", 1.0, 0.3333, 0.1673], ["N", 0.0, 0.5, 0.181], ["N", 0.1667, 0.8333, 0.181], ["N", 0.0, 0.0, 0.181], ["N", 0.1667, 0.3333, 0.181], ["N", 0.3333, 0.6667, 0.181], ["N", 0.3333, 0.1667, 0.181], ["N", 0.5, 0.5, 0.181], ["N", 0.6667, 0.8333, 0.181], ["N", 0.5, 0.0, 0.181], ["N", 0.6667, 0.3333, 0.181], ["N", 0.8333, 0.6667, 0.181], ["N", 0.8333, 0.1667, 0.181], ["Ga", 0.0, 0.5, 0.2231], ["Ga", 0.1667, 0.8333, 0.2231], ["Ga", 0.0, 0.0, 0.2231], ["Ga", 0.1667, 0.3333, 0.2231], ["Ga", 0.3333, 0.6667, 0.2231], ["Ga", 0.3333, 0.1667, 0.2231], ["Ga", 0.5, 0.5, 0.2231], ["Ga", 0.6667, 0.8333, 0.2231], ["Ga", 0.5, 0.0, 0.2231], ["Ga", 0.6667, 0.3333, 0.2231], ["Ga", 0.8333, 0.6667, 0.2231], ["Ga", 0.8333, 0.1667, 0.2231], ["N", 0.1667, 0.6667, 0.2368], ["N", 0.3333, 1.0, 0.2368], ["N", 0.1667, 0.1667, 0.2368], ["N", 0.3333, 0.5, 0.2368], ["N", 0.5, 0.8333, 0.2368], ["N", 0.5, 0.3333, 0.2368], ["N", 0.6667, 0.6667, 0.2368], ["N", 0.8333, 1.0, 0.2368], ["N", 0.6667, 0.1667, 0.2368], ["N", 0.8333, 0.5, 0.2368], ["N", 0.0, 0.8333, 0.2368], ["N", 1.0, 0.3333, 0.2368], ["H", 0.3333, 1.0, 0.2587], ["H", 0.1667, 0.1667, 0.2587], ["H", 0.3333, 0.5, 0.2587], ["H", 0.5, 0.8333, 0.2587], ["H", 0.6667, 0.6667, 0.2587], ["H", 0.6667, 0.1667, 0.2587], ["H", 0.8333, 0.5, 0.2587], ["H", 0.0, 0.8333, 0.2587], ["H", 1.0, 0.3333, 0.2587], ["Hf", 0.9073, 0.1365, 0.7527], ["O", 0.8532, 0.6883, 0.6427], ["O", 0.2538, 0.1699, 0.8587], ["O", 0.3335, 0.2149, 0.6405], ["O", 0.7487, 0.7879, 0.904], ["Hf", 0.161, 0.1725, 0.666], ["Hf", 0.853, 0.5117, 0.9332], ["O", 0.0136, 0.532, 0.9623], ["O", 0.5817, 0.2519, 0.8616], ["O", 0.9777, 0.1559, 0.6803], ["O", 0.4296, 0.7668, 0.8055], ["O", 0.9976, 0.5608, 0.8548], ["Ti", 0.486, 0.4329, 0.758], ["O", 0.7759, 0.7424, 0.8028], ["O", 0.9839, 0.8438, 0.7537], ["O", 0.1124, 0.8753, 0.8742], ["Ti", 0.5009, 0.3589, 0.6653], ["O", 0.6136, 0.6351, 0.7443], ["O", 0.3513, 0.5178, 0.7391], ["O", 0.487, 0.8259, 0.7471], ["O", 0.9583, 0.98, 0.8463], ["O", 0.518, 0.5337, 0.6415], ["O", 0.488, 0.9826, 0.6428], ["O", 0.3072, 0.6458, 0.9605], ["O", 0.1168, 0.449, 0.7915], ["Hf", 0.6079, 0.1452, 0.671], ["O", 0.6301, 0.7507, 0.6953], ["O", 0.7914, 0.2209, 0.8573], ["O", 0.2821, 0.8214, 0.9144], ["O", 0.2025, 0.8144, 0.7958], ["O", 0.1716, 0.0264, 0.6919], ["Hf", 0.3344, 0.9988, 0.9354], ["Ti", 0.8446, 0.9275, 0.8144], ["Hf", 0.7907, 0.9729, 0.6829], ["O", 0.3287, 0.3566, 0.6833], ["Hf", 0.1476, 0.7164, 0.8762], ["O", 0.7886, 0.3766, 0.8158], ["Ti", 0.088, 0.7665, 0.7658], ["O", 0.5223, 0.0696, 0.793], ["O", 0.0498, 0.5999, 0.9122], ["Hf", 0.6523, 0.617, 0.8795], ["O", 0.4141, 0.9828, 0.6941], ["Hf", 0.938, 0.4316, 0.7818], ["O", 0.1687, 0.2917, 0.9587], ["O", 0.6356, 0.5143, 0.6845], ["Hf", 0.3944, 0.8856, 0.7786], ["O", 0.7884, 0.5517, 0.8959], ["O", 0.6958, 0.0364, 0.9094], ["Hf", 0.4204, 0.241, 0.8833], ["Hf", 0.8155, 0.756, 0.7301], ["Hf", 0.3183, 0.8139, 0.6695], ["O", 0.2578, 0.1062, 0.9118], ["Hf", 0.8036, 0.4241, 0.8625], ["O", 0.3162, 0.7239, 0.8606], ["Ti", 0.6366, 0.1173, 0.8792], ["O", 0.5405, 0.9891, 0.8531], ["O", 0.1002, 0.4506, 0.6892], ["O", 0.0909, 0.6158, 0.7482], ["O", 0.7105, 0.9714, 0.8196], ["O", 0.6805, 0.8442, 0.9602], ["Hf", 0.2802, 0.5048, 0.6711], ["O", 0.3532, 0.391, 0.7856], ["Hf", 0.0335, 0.8267, 0.6666], ["O", 0.9845, 0.9966, 0.96], ["Ti", 0.2208, 0.4094, 0.7673], ["O", 0.2777, 0.9276, 0.7467], ["Ti", 0.1819, 0.678, 0.9432], ["O", 0.8717, 0.8236, 0.6877], ["O", 0.8615, 0.6082, 0.719], ["O", 0.4141, 0.2648, 0.7404], ["O", 0.7963, 0.1623, 0.6424], ["O", 0.9272, 0.6129, 0.7877], ["Ti", 0.9442, 0.3207, 0.663], ["O", 0.5695, 0.7031, 0.8544], ["O", 0.705, 0.3445, 0.9609], ["O", 0.6275, 0.4538, 0.7808], ["O", 0.4999, 0.0367, 0.9619], ["O", 0.191, 0.8317, 0.9629], ["O", 0.7812, 0.3213, 0.9083], ["O", 0.8305, 0.2076, 0.7847], ["O", 0.9322, 0.0349, 0.7841], ["Ti", 0.4812, 0.7944, 0.8421], ["O", 0.042, 0.9969, 0.6412], ["Ti", 0.0926, 0.0281, 0.8734], ["O", 0.822, 0.3373, 0.6856], ["Hf", 0.8046, 0.9469, 0.9286], ["O", 0.8223, 0.1456, 0.9604], ["O", 0.5002, 0.2315, 0.6906], ["Ti", 0.7599, 0.5725, 0.8056], ["O", 0.8261, 0.6386, 0.9588], ["O", 0.679, 0.05, 0.6952], ["O", 0.3137, 0.6571, 0.6413], ["O", 0.0121, 0.0725, 0.9079], ["O", 0.7193, 0.5447, 0.8448], ["Hf", 0.9733, 0.517, 0.7129], ["Hf", 0.6839, 0.1734, 0.9393], ["O", 0.6158, 0.3076, 0.6418], ["Ti", 0.4894, 0.696, 0.7266], ["O", 0.8292, 0.9647, 0.727], ["Hf", 0.6927, 0.149, 0.8164], ["O", 0.107, 0.2533, 0.7473], ["O", 0.4896, 0.4353, 0.8923], ["O", 0.1178, 0.7248, 0.6878], ["O", 0.9085, 0.355, 0.7412], ["O", 0.3663, 0.6854, 0.6943], ["O", 0.2787, 0.1138, 0.9634], ["O", 0.7052, 0.8437, 0.6442], ["Hf", 0.3364, 0.0815, 0.7188], ["O", 0.9822, 0.4627, 0.6393], ["Ti", 0.686, 0.672, 0.6645], ["Ti", 0.1377, 0.1362, 0.9406], ["O", 0.1521, 0.337, 0.6416], ["O", 0.1897, 0.8448, 0.6398], ["O", 0.504, 0.1271, 0.9098]]}, "definitions": "The barrier for holes is the channel's valence edge less the insulator's, and that for electrons is the insulator's conduction edge less the channel's. By our own rule, the glass's valence edge passes over one filled level for every 20 anions, which in oxides usually puts it 0.2 to 0.7 eV under the highest, and with nitrogen can put it further. Its conduction edge passes over up to as many empty levels that are spread over fewer than ten atoms.", "run_times": ["r²SCAN and HSE06 on the channel's crystal (4 atoms): 11 s on 16 vCPUs (Intel Xeon).", "melt, quench and vibrations of the glass with PET-MAD, 6 runs (105 atoms): 1,919 to 3,175 s each on 4 vCPUs (AMD EPYC).", "r²SCAN relaxation of the glass in the DFT code, 6 runs (105 atoms): 136 to 359 s each on 16 vCPUs (AMD EPYC).", "levels of the glass in the DFT code, once with HSE06 and twice with dielectric-dependent PBE0, 6 runs (105 atoms): 445 to 846 s each on 16 vCPUs (AMD EPYC, Intel Xeon).", "melt and quench of the insulator on the channel with PET-MAD, 10 runs (282 atoms): 1,068 to 2,437 s each on 16 vCPUs (AMD EPYC, Intel Xeon).", "r²SCAN relaxation of the stack in the DFT code, 10 runs (372 atoms): 495 to 902 s each on 16 vCPUs (AMD EPYC, Intel Xeon)."]}